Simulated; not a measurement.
{"formula": "Cu3PS4", "space_group": "Pmn2_1", "property": "point defect", "of": {"defect": "Zn on Cu's site", "site": ["Cu", "2a", 0, 0.1514, 0]}, "method": {"name": "HSE06 supercell at one k-point, with the atoms held where r²SCAN left them after a search in PBEsol, and corrected for its size", "program": "VASP 6.6.1, with our DFT code for the band gap and the permittivities, and pydefect 0.10.1 for the correction", "known_error": "Twenty donors' levels were 0.13 eV from measured ones on average, but the eight deeper than 0.1 eV were 0.3 off and the worst 1.2."}, "notes": ["Only the nearest neighbours are listed, so longer bonds may be left out.", "The remaining notes are on the crystal's structure and ground state.", "r²SCAN puts Cu's and Ag's filled d levels too high, so such a compound's gap is typically 0.6 to 1.1 eV too narrow, and can close."], "caution": "Some of these results are doubtful; see the notes after them.", "values": {"host_band_gap_eV": 2.24, "stable_charges": [1, 0, -1], "transition_levels": [{"charges": "+1/0", "above_valence_band_eV": 1.9, "below_conduction_band_eV": 0.34}, {"charges": "0/-1", "above_valence_band_eV": 1.9, "below_conduction_band_eV": 0.34}]}, "structure": {"cell": {"a": 7.22, "b": 6.291, "c": 6.038}, "sites": [["Cu", "2a", 0, 0.1514, 0], ["Cu", "4b", 0.2471, 0.3248, 0.4924], ["P", "2a", 0, 0.8256, 0.5027], ["S", "2a", 0, 0.1355, 0.6231], ["S", "2a", 0, 0.8213, 0.158], ["S", "4b", 0.2372, 0.668, 0.6183]], "relaxed_in": "r²SCAN", "starting_structure": "a measured one from the Crystallography Open Database"}, "ground_state": {"method": "r²SCAN", "program": "our DFT code", "energy_above_hull_meV_per_atom": 0, "magnetic_order": "none"}, "notes_on_the_results": {"notes": ["Charges from +1 to −1 were calculated, in a supercell of 64 atoms whose images lie 11.3 Å apart. There, at one mean-value k-point, away from Γ, VASP relaxed ten defect structures with PBEsol, and then, with r²SCAN, the best at each charge that the defect held. A relaxation stops, often at its first step in the second functional, once it is predicted to gain under 4 meV more in the first or 8 meV in the second, and that gain is counted. One that runs out of steps may have up to 50 meV left. The size correction (after Kumagai and Oba) uses a static permittivity of 9.6 to 10.2 by axis. Of two sites it is on the one that is lowest at a charge of +1, by 0.01 eV in PBEsol. Its other charges were started only there, and on another site its levels may differ.", "VASP then ran HSE06 on three of the defect's structures and on the perfect cell, with the atoms held. Those are the states that were stable in r²SCAN or might become so, and the hybrid hasn't tested any other charge. The valence-band top is the perfect cell's highest level, moved by r²SCAN's step from its k-point to the true top, and the gap of 2.2 eV is HSE06's by our DFT code.", "As the Fermi level rises through the gap, the defect's charge goes from +1 to 0, then −1. (+1/0) lies 1.90 eV above the valence-band top and 0.34 eV below the conduction-band bottom. (0/−1) lies 1.90 eV above the valence-band top and 0.34 eV below the conduction-band bottom.", "Counting from the valence-band top, the study from r²SCAN's energies, in the same gap, has (+1/0) at 1.69 eV; (0/−1) at 1.82 eV.", "At a charge of +1, it has 4 S at 2.33 to 2.39 Å, where Cu had 4 S at 2.28 to 2.32 Å. At a charge of 0, with one unpaired electron and 68% of the atoms' spin on two P and four S, it has 4 S at 2.29 to 2.35 Å, where Cu had 4 S at 2.28 to 2.32 Å. At a charge of −1, it has 4 S at 2.22 to 2.33 Å, where Cu had 4 S at 2.28 to 2.32 Å.", "The charge 0 is stable by only 0.01 eV, which is within this method's error, so it may not be stable at all."]}, "run_times": {"this_property": ["Our DFT code, r²SCAN single point (16 atoms, 36 k-points): 8 s on 4 vCPUs (AMD EPYC).", "Our DFT code, HSE06 single point with band energies (16 atoms, 54 k-points, bands at 3 k-points): 85 s on 16 vCPUs (AMD EPYC).", "Our DFT code, r²SCAN single point with band energies (16 atoms, 64 k-points, bands at 4 k-points): 13 s on 4 vCPUs (AMD EPYC).", "Our DFT code, r²SCAN DFPT Γ-point phonons, permittivity and Born charges with their ground state (16 atoms, 96 k-points, further k-points of its own for the field's response): 80 s on 16 vCPUs (AMD EPYC).", "pydefect, finite-size charge corrections, 14 runs: 2 to 3 s each on 4 vCPUs, summing to 33 s.", "Its runs, timed or not, include those on the perfect crystal, and the semilocal search for the defect's structures."]}}